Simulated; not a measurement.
{"formula": "ThGa2", "space_group": "I4_1/amd", "property": "Seebeck coefficient against doping and temperature", "of": {"carriers": "electrons"}, "method": {"name": "Boltzmann equation at a constant relaxation time, on HSE06's bands with spin–orbit coupling, as our own script fitted them to its levels and r²SCAN's", "program": "The DFT code and BoltzTraP2 26.3.1", "known_error": "In our tests on five undoped semimetals at 300 K, it had the wrong sign in two, and missed the measured coefficients by 8 to 79 μV/K, while it gave another, Fe₂VAl, a false gap of about 1 eV. In later tests with the DFT code on ScAs and WSi₂, whose bands overlap by over 1 eV, it had the right signs, and missed their small coefficients by up to 7 μV/K. Our only test on a doped crystal whose bands overlap by over 0.1 eV in r²SCAN was Cu₃SbSe₄, which is really a semiconductor, and there it missed measured coefficients by up to 370 μV/K."}, "notes": ["BoltzTraP2 interpolated the bands from 668 k-points that symmetry leaves distinct, and misses further points near the edges by about 5 meV.", "Each mass is that of one parabolic band with as many electrons and the same conductivity or Seebeck coefficient. Those are of the electrons alone, and count the undoped crystal's own among them.", "The values without an axis are for grains of all orientations side by side.", "While one sign of carrier conducts, the coefficient depends on how the relaxation time changes with energy, and not on its length. The second set of values has scattering in proportion to the density of states, which in doped crystals missed measurements by more, nearly always falling short, and sometimes had the wrong sign. Among undoped semimetals it had the measured sign in CoSi, NbP, NbAs, TaAs and ScAs, but on r²SCAN's bands not in Fe₂VAl.", "Doping only moves the Fermi level in the static crystal's bands, which is crude at 10²¹ per cm³. Phonon drag and polarons are left out, and whether the crystal can be so doped or so heated isn't calculated."], "caution": "Some of these results are doubtful; see the notes after them.", "values": {"net_doping_per_cm3": [1e+18, 1e+19, 1e+20, 1e+21], "seebeck_coefficient_microvolt_per_K": {"300 K": [-4, -40, -139, -61], "600 K": [-5, -15, -97, -102], "900 K": [2, -2, -38, -116]}, "seebeck_coefficient_with_scattering_by_density_of_states_microvolt_per_K": {"300 K": [-16, -17, 0, -29], "600 K": [13, 11, 1, -31], "900 K": [27, 26, 18, -28]}, "seebeck_coefficient_by_axis_microvolt_per_K": {"a": {"300 K": [-10, -46, -140, -60], "600 K": [-12, -22, -102, -101], "900 K": [-5, -8, -45, -115]}, "c": {"300 K": [12, -25, -137, -63], "600 K": [16, 6, -82, -103], "900 K": [20, 17, -21, -116]}}, "conductivity_over_relaxation_time_1e18_per_ohm_m_s": {"300 K": [9.9, 10, 24, 140], "600 K": [29, 29, 33, 130], "900 K": [55, 55, 55, 120]}, "conductivity_over_relaxation_time_by_axis_1e18_per_ohm_m_s": {"a": {"300 K": [11, 11, 28, 160], "600 K": [32, 32, 36, 140], "900 K": [60, 60, 61, 140]}, "c": {"300 K": [7.8, 7.8, 18, 110], "600 K": [23, 23, 25, 97], "900 K": [45, 45, 44, 92]}}, "undoped_seebeck_coefficient_microvolt_per_K": {"300 K": 0, "600 K": -4, "900 K": 3}, "undoped_seebeck_coefficient_with_scattering_by_density_of_states_microvolt_per_K": {"300 K": -15, "600 K": 13, "900 K": 27}, "undoped_seebeck_coefficient_by_axis_microvolt_per_K": {"a": {"300 K": -6, "600 K": -11, "900 K": -4}, "c": {"300 K": 17, "600 K": 17, "900 K": 21}}, "undoped_conductivity_over_relaxation_time_1e18_per_ohm_m_s": {"300 K": 9.9, "600 K": 29, "900 K": 55}, "undoped_conductivity_over_relaxation_time_by_axis_1e18_per_ohm_m_s": {"a": {"300 K": 11, "600 K": 32, "900 K": 60}, "c": {"300 K": 7.8, "600 K": 23, "900 K": 45}}, "undoped_carriers_of_each_sign_per_cm3": {"300 K": 1.9e+19, "600 K": 7.5e+19, "900 K": 1.8e+20}, "fermi_level_above_the_conduction_band_bottom_eV": {"300 K": [0.09, 0.09, 0.15, 0.28], "600 K": [0.08, 0.08, 0.12, 0.26], "900 K": [0.07, 0.07, 0.09, 0.24]}, "conductivity_mass_in_electron_masses": {"300 K": [0.096, 0.099, 0.12, 0.2], "600 K": [0.15, 0.15, 0.16, 0.22], "900 K": [0.2, 0.2, 0.2, 0.25]}, "seebeck_mass_in_electron_masses": {"300 K": [0.62, 0.69, 1.3, 2.1], "600 K": [1.4, 1.5, 1.6, 1.9], "900 K": [1.7, 1.7, 1.7, 1.8]}, "highest_power_factor_over_relaxation_time_1e10_W_per_m_K2_s": {"300 K": 69, "600 K": 140, "900 K": 160}, "doping_at_that_power_factor_per_cm3": {"300 K": 4e+20, "600 K": 7e+20, "900 K": 1e+21}, "seebeck_coefficient_at_that_power_factor_microvolt_per_K": {"300 K": -98, "600 K": -121, "900 K": -116}, "with_a_coefficient_of_at_least_100_microvolt_per_K": {"highest_power_factor_over_relaxation_time_1e10_W_per_m_K2_s": {"300 K": 69}, "doping_at_that_power_factor_per_cm3": {"300 K": 4e+20}, "seebeck_coefficient_at_that_power_factor_microvolt_per_K": {"300 K": -100}}, "overlap_of_these_bands_eV": 0.09}, "structure": {"origin_choice": 2, "cell": {"a": 4.263, "c": 14.639}, "sites": [["Th", "4a", 0, 0.75, 0.125], ["Ga", "8e", 0, 0.25, 0.2917]], "relaxed_in": "r²SCAN", "starting_structure": "a measured one from the Crystallography Open Database"}, "ground_state": {"method": "r²SCAN", "program": "dft", "energy_above_hull_meV_per_atom": 0, "magnetic_order": "none"}, "notes_on_the_results": {"notes": ["The bands are r²SCAN's, corrected by a fit to HSE06's own levels at 76 k-points. Near the edges the fit misses a point that is left out of it by about 10 meV, on average.", "The bands have an overlap of 0.09 eV, against an overlap of 0.15 eV in r²SCAN with spin–orbit coupling. A narrow gap or an overlap can change much with the method, and these results with it. HSE06 was made self-consistent on a thin k-mesh, which can widen a narrow gap by about 0.05 eV. HSE06 places f bands only roughly, so these results would be unreliable if the narrow f bands of Th lay near a band edge, which this calculation doesn't tell.", "Within 0.3 eV of their bottom, the conduction bands have minima at a point near k = (0.16, 0.16, 0) (4 valleys), at a point near k = (0.45, 0, 0.68) (8 valleys, 0.10 eV higher), at a point near k = (0.39, 0.1, 0.01) (8 valleys, 0.14 eV higher) and at a point near k = (0.26, 0, 0.01) (4 valleys, 0.23 eV higher). Here k is in the reciprocal axes of the conventional cell. Valleys with a barrier of under 15 meV between them count as one.", "If the real crystal has a gap, even HSE06 may leave it too narrow or closed, since the structure was relaxed without one, which can move the bonds that set it.", "The undoped crystal's own electrons and holes change the coefficient by 10 μV/K or more up to 10¹⁹ per cm³ at 300 K, up to 10²⁰ at 600 K and up to 10²¹ at 900 K, and the second set's often at heavier doping and lower temperature too. Those values, of which some even have their sign reversed, hang on the overlap, and on giving electrons and holes the same relaxation time.", "The undoped values hang on the overlap, and the coefficient above all on the assumption that electrons and holes have the same relaxation time. At 600 K the two sets disagree even in its sign, so the bands alone don't settle it.", "The highest power factor is sought among the dopings of 10¹⁷ to 10²¹ per cm³ that give the coefficient the carriers' own sign, and leave the Fermi level within 0.5 eV of the overlap. At 900 K it is still rising at one of those limits. At 300 K its coefficient is under 100 μV/K in size, so the carriers' own conduction of heat would leave a poor thermoelectric."]}, "run_times": {"this_property": ["r²SCAN+SOC single point with band energies, 9 runs (6 atoms, 400 k-points): from 9 s (bands at 8 k-points) to 22 s (bands at 135 k-points) on 16 vCPUs (AMD EPYC), summing to 2.4 min.", "Gaussian-process model of a hybrid's correction to the bands, 4 runs: 2 to 3 s each on 4 vCPUs (AMD EPYC), summing to 11 s.", "HSE06+SOC single point with band energies, 3 runs (6 atoms, 32 k-points, light settings): from 50 s to 82 s (both of those: bands at 20 k-points) on 16 vCPUs (AMD EPYC), summing to 3.4 min.", "BoltzTraP2, band interpolation and Boltzmann transport (6 atoms, 7 bands, 668 irreducible k-points): 22 s on 4 vCPUs (AMD EPYC).", "BoltzTraP2, band interpolation and search for valleys (6 atoms, 7 bands, 668 irreducible k-points): 20 s on 4 vCPUs (AMD EPYC).", "Together these used 97 vCPU-minutes."]}}